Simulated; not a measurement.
{"formula": "BaSiSe3", "space_group": "C2/m", "property": "infrared spectrum", "method": {"name": "r²SCAN+rVV10, from the harmonic vibrations at Γ and the Born charges, with the response to a field in r²SCAN", "program": "dft", "known_error": "In our tests of r²SCAN on 200 measured infrared and Raman lines of 41 crystals, half of the frequencies were within 1.6% and nine in ten within 7%, soft ones worst, but no intensity was compared with a measurement."}, "notes": ["By symmetry, the optical modes are 8Ag + 7Bg, seen in Raman spectra alone; and 5Au + 7Bu, seen in infrared spectra alone.", "Only a few kinds of bond are examined in naming a mode's motion, so it may also stretch others.", "The lines are at their harmonic, transverse frequencies. Stability away from Γ wasn't calculated. Intensities are areas, averaged over directions and for a mole of the formula as it's written. A relative one has the largest as 100, and is null where symmetry forbids the line. Brackets give the direction of the field that is absorbed. Only the main shares of the kinetic energy are given.", "The remaining notes are on the crystal's structure and ground state.", "The gap in r²SCAN+rVV10 is typically 20 to 30% too narrow, by our tests."], "structure": {"cell": {"a": 11.265, "b": 9.423, "c": 5.338, "beta": 92.54}, "sites": [["Ba", "4i", 0.1806, 0, 0.7527], ["Si", "4g", 0, 0.336, 0], ["Se", "4i", 0.3928, 0, 0.2218], ["Se", "8j", 0.1241, 0.2076, 0.241]], "relaxed_in": "r²SCAN+rVV10", "starting_structure": "a calculated one from the Alexandria database"}, "values": {"infrared_active_lines": 12, "strongest_line_cm-1": 405, "its_intensity_km_per_mol": 535, "total_intensity_km_per_mol": 1303, "highest_polar_longitudinal_frequency_cm-1": 498, "lines": [{"frequency_cm-1": 39, "symmetry": "Bg", "relative_intensity": null, "raman_active": true, "kinetic_energy": "Se 95%", "motion": "turns Si₂Se₆ groups"}, {"frequency_cm-1": 44, "symmetry": "Bu (⊥ b)", "relative_intensity": 13, "raman_active": false, "kinetic_energy": "Se 59%, Ba 40%"}, {"frequency_cm-1": 51, "symmetry": "Ag", "relative_intensity": null, "raman_active": true, "kinetic_energy": "Ba 88%"}, {"frequency_cm-1": 57, "symmetry": "Bg", "relative_intensity": null, "raman_active": true, "kinetic_energy": "Ba 71%, Se 26%"}, {"frequency_cm-1": 70, "symmetry": "Ag", "relative_intensity": null, "raman_active": true, "kinetic_energy": "Ba 82%, Se 18%"}, {"frequency_cm-1": 76, "symmetry": "Au (∥ b)", "relative_intensity": 16, "raman_active": false, "kinetic_energy": "Se 52%, Ba 47%"}, {"frequency_cm-1": 77, "symmetry": "Bu (⊥ b)", "relative_intensity": 5, "raman_active": false, "kinetic_energy": "Se 72%, Ba 26%", "motion": "bends Si₂Se₆ groups"}, {"frequency_cm-1": 84, "symmetry": "Bg", "relative_intensity": null, "raman_active": true, "kinetic_energy": "Se 73%, Ba 22%", "motion": "turns Si₂Se₆ groups"}, {"frequency_cm-1": 88, "symmetry": "Bu (⊥ b)", "relative_intensity": 7, "raman_active": false, "kinetic_energy": "Se 48%, Ba 42%"}, {"frequency_cm-1": 93, "symmetry": "Ag", "relative_intensity": null, "raman_active": true, "kinetic_energy": "Se 92%", "motion": "turns Si₂Se₆ groups"}, {"frequency_cm-1": 94, "symmetry": "Au (∥ b)", "relative_intensity": 4, "raman_active": false, "kinetic_energy": "Se 79%, Ba 18%", "motion": "bends Si₂Se₆ groups"}, {"frequency_cm-1": 106, "symmetry": "Ag", "relative_intensity": null, "raman_active": true, "kinetic_energy": "Se 96%", "motion": "bends Si₂Se₆ groups"}, {"frequency_cm-1": 119, "symmetry": "Au (∥ b)", "relative_intensity": 4, "raman_active": false, "kinetic_energy": "Se 95%", "motion": "bends Si₂Se₆ groups"}, {"frequency_cm-1": 120, "symmetry": "Bu (⊥ b)", "relative_intensity": 9, "raman_active": false, "kinetic_energy": "Se 73%, Ba 23%", "motion": "bends Si₂Se₆ groups"}, {"frequency_cm-1": 124, "symmetry": "Bg", "relative_intensity": null, "raman_active": true, "kinetic_energy": "Se 82%", "motion": "bends Si₂Se₆ groups"}, {"frequency_cm-1": 130, "symmetry": "Ag", "relative_intensity": null, "raman_active": true, "kinetic_energy": "Se 83%, Ba 17%", "motion": "bends Si₂Se₆ groups"}, {"frequency_cm-1": 141, "symmetry": "Bg", "relative_intensity": null, "raman_active": true, "kinetic_energy": "Se 87%", "motion": "bends Si₂Se₆ groups"}, {"frequency_cm-1": 148, "symmetry": "Bu (⊥ b)", "relative_intensity": 0, "raman_active": false, "kinetic_energy": "Se 93%", "motion": "bends Si₂Se₆ groups"}, {"frequency_cm-1": 174, "symmetry": "Ag", "relative_intensity": null, "raman_active": true, "kinetic_energy": "Se 88%", "motion": "bends Si₂Se₆ groups"}, {"frequency_cm-1": 231, "symmetry": "Au (∥ b)", "relative_intensity": 0, "raman_active": false, "kinetic_energy": "Se 98%", "motion": "stretches Si–Se"}, {"frequency_cm-1": 242, "symmetry": "Ag", "relative_intensity": null, "raman_active": true, "kinetic_energy": "Se 100%", "motion": "stretches Si–Se symmetrically"}, {"frequency_cm-1": 320, "symmetry": "Bg", "relative_intensity": null, "raman_active": true, "kinetic_energy": "Si 81%, Se 19%", "motion": "stretches Si–Se antisymmetrically"}, {"frequency_cm-1": 405, "symmetry": "Au (∥ b)", "relative_intensity": 100, "raman_active": false, "kinetic_energy": "Si 83%, Se 17%", "motion": "stretches Si–Se"}, {"frequency_cm-1": 425, "symmetry": "Bu (⊥ b)", "relative_intensity": 13, "raman_active": false, "kinetic_energy": "Si 80%, Se 19%", "motion": "stretches Si–Se"}, {"frequency_cm-1": 464, "symmetry": "Bg", "relative_intensity": null, "raman_active": true, "kinetic_energy": "Si 82%, Se 18%", "motion": "stretches Si–Se antisymmetrically"}, {"frequency_cm-1": 467, "symmetry": "Ag", "relative_intensity": null, "raman_active": true, "kinetic_energy": "Si 87%", "motion": "stretches Si–Se symmetrically"}, {"frequency_cm-1": 472, "symmetry": "Bu (⊥ b)", "relative_intensity": 72, "raman_active": false, "kinetic_energy": "Si 83%, Se 17%", "motion": "stretches Si–Se antisymmetrically"}]}, "ground_state": {"method": "r²SCAN+rVV10", "program": "dft", "energy_above_hull_meV_per_atom": 22, "magnetic_order": "none"}, "notes_on_the_results": {"notes": ["The Born charges, as means over directions and each element's atoms, are 2.89 for Ba, 2.42 for Si and −1.77 for Se. A line's dipole needn't follow from the mean Born charges, since their principal values run from 1.05 to 3.45 for Si and from −2.95 to −0.66 for Se."]}, "run_times": {"this_property": ["r²SCAN+rVV10 finite-difference Γ-point phonons with their ground state (10 atoms, 54 k-points): 64 s on 16 vCPUs (AMD EPYC).", "r²SCAN DFPT permittivity and Born charges with their ground state (10 atoms, 54 k-points, 128-point k-mesh for the density and further k-points of its own for the field's response): 51 s on 16 vCPUs (AMD EPYC).", "Together these used 31 vCPU-minutes."]}}